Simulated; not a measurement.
{"formula": "(C6H10N2)Cl2", "space_group": "P-1", "property": "Bader charges", "method": {"name": "r²SCAN+rVV10, with Bader's analysis of the density", "program": "our DFT code", "known_error": "In our tests on over 100 crystals, our DFT code's and VASP's mean charges of an element differed by 0.01 e in the median, and by about 0.3 e at most, in perchlorates, where our DFT code's match a calculation with all the electrons."}, "notes": ["Sites are numbered by element in the order of the structure's list, and are given only where an element's atoms differ by 0.05 e or more.", "A Bader charge is not an oxidation state: in a salt it's usually smaller, and in an alloy it also counts how the atoms share the space.", "Our own script averages the atoms' charges, and gives any maximum of the density on a bond between two like atoms of a non-metal or metalloid to those atoms.", "The remaining notes are on the crystal's structure and ground state.", "In a crystal of molecules, the gap in r²SCAN+rVV10 was typically 35 to 45% narrower than by G₀W₀ in our tests."], "values": {"mean_charges_e": {"C": 0.08, "H": 0.34, "N": -1.19, "Cl": -0.76}, "charges_of_unlike_sites_e": {"C1": 0.26, "C2": -0.02, "C3": 0.01, "H1": 0.49, "H2": 0.12, "H3": 0.1, "H4": 0.49, "H5": 0.49}, "mean_basin_volumes_Å3": {"C": 10.4, "H": 3.8, "N": 12.7, "Cl": 32.2}}, "structure": {"cell": {"a": 4.241, "b": 5.781, "c": 8.569, "alpha": 71.05, "beta": 75.87, "gamma": 78.87}, "sites": [["C", "2i", 0.0676, 0.4336, 0.1579], ["C", "2i", 0.0697, 0.7283, 0.8873], ["C", "2i", 0.1392, 0.6608, 0.0475], ["H", "2i", 0.0696, 0.6687, 0.5804], ["H", "2i", 0.1238, 0.905, 0.7985], ["H", "2i", 0.2503, 0.7825, 0.0857], ["H", "2i", 0.2606, 0.487, 0.3425], ["H", "2i", 0.2851, 0.1868, 0.3485], ["N", "2i", 0.1422, 0.3583, 0.3255], ["Cl", "2i", 0.4401, 0.8011, 0.3707]], "relaxed_in": "r²SCAN+rVV10", "starting_structure": "a measured one from the Crystallography Open Database"}, "ground_state": {"method": "r²SCAN+rVV10", "program": "our DFT code", "energy_above_hull_meV_per_atom": 147, "magnetic_order": "none"}, "run_times": {"this_property": ["Our DFT code, r²SCAN+rVV10 single point with Bader charges (20 atoms, 216 k-points): 8 s on 16 vCPUs (AMD EPYC)."]}}